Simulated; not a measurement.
{"formula": "GaAl3Sb4", "space_group": "P-43m", "property": "phonon-limited carrier mobility", "of": {"carriers": "electrons"}, "method": {"name": "Iterated Boltzmann equation with all phonons and electron–phonon matrix elements in PBEsol at the structure given, dipoles and quadrupoles included, on bands that our own script fitted to HSE06's, with spin–orbit coupling in the bands but not in the permittivities", "program": "ABINIT 10.8.3, and our DFT code for HSE06's bands", "known_error": "It leaves out defects, dopants and two-phonon scattering, and in our tests on ten mobilities it gave 0.7 to 3.2 times the measured value, and typically 1.7 times."}, "notes": ["The mobility is the ordered model's. Order can split the bands' edges, and scattering by disorder is left out, so the disordered alloy's may be several times lower.", "The remaining notes are on the crystal's structure and ground state.", "Without spin–orbit coupling, a narrow gap in r²SCAN+rVV10 of a compound of Sb, Te, Hg or Tl can be too wide as well as too narrow.", "With spin–orbit coupling a gap in r²SCAN+rVV10 is usually too narrow, so it needn't be nearer the real one than the gap without."], "values": {"drift_mobility_300K_cm2_per_V_s": 4500, "weighted_mobility_300K_cm2_per_V_s": 230, "diffusion_coefficient_300K_cm2_per_s": 120, "momentum_relaxation_time_300K_fs": 380, "acoustic_branches_share_of_resistance_to_nearest_5_percent": 5, "conductivity_mass_300K_in_electron_masses": 0.15, "density_of_states_mass_of_all_valleys_300K_in_electron_masses": 0.14, "effective_density_of_states_300K_1e19_per_cm3": 0.13, "modelled_seebeck_coefficient_at_1e18_per_cm3_300K_microvolt_per_K": -200, "modelled_highest_power_factor_300K_microwatt_per_cm_K2": 28, "electronic_permittivity": 11.4, "static_permittivity": 12.7, "highest_phonon_energy_meV": 41}, "structure": {"cell": {"a": 6.146}, "sites": [["Ga", "1a", 0, 0, 0], ["Al", "3c", 0, 0.5, 0.5], ["Sb", "4e", 0.2494, 0.2494, 0.2494]], "relaxed_in": "r²SCAN+rVV10", "starting_structure": "an ordered model of a disordered alloy, made by putting other elements into a structure from the Materials Project or the Crystallography Open Database and relaxing it with the learned potential PET-OMat"}, "ground_state": {"method": "r²SCAN+rVV10", "program": "our DFT code", "energy_above_hull_meV_per_atom": 2, "magnetic_order": "none"}, "notes_on_the_results": {"notes": ["The electrons lie in one valley at R. The band's next minimum is 0.22 eV further from the gap, in one valley at Γ.", "The permittivities are PBEsol's, with its gap widened by 0.69 eV, as much as HSE06 widens it between PBEsol's edges. 1/ε∞ − 1/ε₀, together with the polar phonons' energy, sets how strongly those of long wavelength scatter. At shorter wavelengths the scattering keeps more of PBEsol's own screening.", "The Seebeck coefficient and the power factor are from a model with these carriers alone, in which the conductivity is a power of the energy, fitted to the Boltzmann equation's solution. The power factor is the highest within the doping that the model covers, at about 2 × 10¹⁸ per cm³. The model leaves out scattering by dopants, screening by their carriers, and phonon drag. In our tests on 19 samples of seven crystals, within the doping that it covers, the model gave 0.3 to 1.4 times the measured Seebeck coefficients, and typically 0.8 times. It gave 1.2 to 6 times four measured power factors.", "With PBEsol's own bands (conductivity mass 0.13 mₑ) and electronic permittivity (13.8), the mobility would be about 1.7 times as high. With a third as many wavevectors for the carriers, the mobility is 3% higher."]}, "run_times": {"this_property": ["ABINIT, PBEsol search for band valleys with its ground state (8 atoms, bands with spin–orbit coupling): 29 min on 32 vCPUs (AMD EPYC).", "ABINIT, PBEsol DFPT electron–phonon coupling with its ground state and iterative Boltzmann mobilities (8 atoms, 3×3×3 q-mesh, k-meshes up to 80×80×80 near the band edge, bands with spin–orbit coupling): 2.8 h on 60 vCPUs (AMD EPYC)."]}}